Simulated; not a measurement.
{"formula": "Tl2Ra2Ca3Cu4O12", "space_group": "I4/mmm", "property": "electric field gradients and quadrupole couplings", "method": {"name": "r²SCAN+U (U = 3 eV on Cu)", "program": "dft", "known_error": "In our tests on 74 crystals, none a known magnet or with a U, 83 quadrupole couplings lay typically 10% from the measured ones, but small ones can be far off, and in four salts with nearly degenerate d orbitals Fe's Mössbauer splittings were mostly 1.6 to 3 times too large."}, "notes": ["The gradients are for atoms at rest. Vzz is the tensor's principal value of largest size. A coupling is the size of eQVzz/h, for the isotope's tabulated quadrupole moment Q (Stone, IAEA, INDC(NDS)-0833, 2021). A site's number counts its element's sites in the structure's order.", "Spin–orbit coupling is left out, which can move the gradients at and beside Tl. In our tests it moved some heavy elements' by next to nothing, and Bi's in Bi₂Se₃ by over half.", "We haven't compared a gradient at Tl and Ra with measurement, so the known error doesn't cover it.", "The gradients are those of the magnetic state, whose order, uneven filling of the orbitals or slight distortion can give a site a gradient or an asymmetry that the structure's symmetry forbids. Where it makes a site's atoms differ, the largest is given. An NQR line leaves out the hyperfine field of that order, which would split it.", "The remaining notes are on the crystal's structure and ground state.", "Nearly all the compounds of Ra from which the hull is built are copies of like elements' compounds, so a missing competing phase is likelier than usual.", "The ground state's band edges weren't searched for again with spin–orbit coupling, so its gap with that may be too wide. The ground state's two gaps alone don't show whether spin–orbit coupling has inverted the bands.", "In our tests on ten oxides and oxychlorides of divalent Cu, the gap in r²SCAN with a U missed measured ones by 0.4 eV on average, and was from 1.0 too narrow to 0.4 too wide.", "r²SCAN+U can choose the wrong magnetic order, or give one to a crystal that really has none.", "Where Cu is beyond divalent, the gap and the moments can be false: r²SCAN with a U gave both to LaCuO₃, whose films are paramagnetic metals (Wang et al., arXiv:2504.07369, 2025)."], "caution": "The crystal's structure or ground state is in some doubt; see the notes after the results.", "structure": {"cell": {"a": 3.869, "c": 43.319}, "sites": [["Tl", "4e", 0, 0, 0.2762], ["Ra", "4e", 0, 0, 0.1551], ["Ca", "2a", 0, 0, 0], ["Ca", "4e", 0, 0, 0.0729], ["Cu", "4e", 0, 0, 0.393], ["Cu", "4e", 0, 0, 0.4636], ["O", "4e", 0, 0, 0.2293], ["O", "4e", 0, 0, 0.322], ["O", "8g", 0, 0.5, 0.0363], ["O", "8g", 0, 0.5, 0.1084]], "relaxed_in": "r²SCAN+U (U = 3 eV on Cu)", "starting_structure": "a guess, made by putting other elements into another crystal's structure, with its cell estimated from like compounds, by learned potentials and a fit to DFT's volumes"}, "values": {"sites": {"Tl": {"Vzz_1e21_V_per_m2": -74.1, "asymmetry": 0.0}, "Ra": {"Vzz_1e21_V_per_m2": -7.6, "asymmetry": 0.0}, "Ca1": {"Vzz_1e21_V_per_m2": -0.94, "asymmetry": 0.0, "isotope": "43Ca", "quadrupole_coupling_size_MHz": 0.93, "highest_NQR_line_MHz": 0.199}, "Ca2": {"Vzz_1e21_V_per_m2": -1.09, "asymmetry": 0.0, "isotope": "43Ca", "quadrupole_coupling_size_MHz": 1.07, "highest_NQR_line_MHz": 0.23}, "Cu1": {"Vzz_1e21_V_per_m2": -2.9, "asymmetry": 0.0, "Vzz_axis": "along c", "isotope": "63Cu", "quadrupole_coupling_size_MHz": 15.4, "highest_NQR_line_MHz": 7.72}, "Cu2": {"Vzz_1e21_V_per_m2": -3.08, "asymmetry": 0.0, "Vzz_axis": "along c", "isotope": "63Cu", "quadrupole_coupling_size_MHz": 16.4, "highest_NQR_line_MHz": 8.19}, "O1": {"Vzz_1e21_V_per_m2": 11.4, "asymmetry": 0.0, "isotope": "17O", "quadrupole_coupling_size_MHz": 7.05, "highest_NQR_line_MHz": 2.12}, "O2": {"Vzz_1e21_V_per_m2": 17.1, "asymmetry": 0.0, "isotope": "17O", "quadrupole_coupling_size_MHz": 10.6, "highest_NQR_line_MHz": 3.18}, "O3": {"Vzz_1e21_V_per_m2": 11.5, "asymmetry": 0.36, "isotope": "17O", "quadrupole_coupling_size_MHz": 7.12, "highest_NQR_line_MHz": 2.08}, "O4": {"Vzz_1e21_V_per_m2": 11.6, "asymmetry": 0.46, "isotope": "17O", "quadrupole_coupling_size_MHz": 7.18, "highest_NQR_line_MHz": 2.07}}}, "ground_state": {"method": "r²SCAN+U", "program": "dft", "energy_above_hull_meV_per_atom": 16, "magnetic_order": "antiferromagnetic"}, "notes_on_the_results": {"notes": ["By Löwdin's projections, Cu1's d orbitals hold 9.35 electrons, and dxy + dx²−y² − (dxz + dyz)/2 − dz² is −0.50, with z along the axis of Vzz; Cu2's d orbitals hold 9.34 electrons, and dxy + dx²−y² − (dxz + dyz)/2 − dz² is −0.50, with z along the axis of Vzz. These counts move charge from anions to cations, so they compare only between sites with like neighbours, and to about 0.03 electron. A positive imbalance makes Vzz more positive, but uneven p orbitals, which aren't counted, often outweigh it.", "The remaining notes are on the crystal's structure and ground state.", "One compound that might be among its lowest competing phases, Tl₇Ra₈Ca₈Cu₁₂O₃₉ (structure by analogy, space group I4/mmm, with 74 atoms in its primitive cell), went uncalculated, so the energy above the hull may be too low.", "The electrons with a U may settle in several states, and this is the lowest that a search found in this cell."]}, "run_times": {"this_property": ["r²SCAN+U single point with electric field gradients, 2 runs (46 atoms, spin-polarised): 5.2 min (120 k-points) and 14 min (160 k-points) on 16 vCPUs (Intel Xeon).", "r²SCAN+U single point (46 atoms, 160 k-points, spin-polarised): 8.0 min on 16 vCPUs (Intel Xeon).", "Together these used 7.3 vCPU-hours."]}}